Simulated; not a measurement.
{"formula": "Mg6MnN5", "space_group": "P6_3/mcm", "property": "magnetic ordering temperature, exchange couplings and magnons", "method": {"name": "r²SCAN fit to collinear orders' energies, with a classical Monte Carlo", "program": "The DFT code and UppASD 6.0.2", "known_error": "On insulators in our tests, it came within a quarter of the measured ordering temperature for 8 of 17, and was mostly too high."}, "notes": ["These values belong to the calculated collinear order, which may well not be the real one, and another order would have others.", "The couplings are from the energies of collinear orders, with the relaxed crystal held. 10 runs were made, in cells of up to 48 atoms. The k-meshes have 16 to 48 points.", "The model leaves out anisotropy, which can hold a collinear order against a small gain.", "The Curie–Weiss temperature is much rougher than an ordering temperature, and can have the wrong sign where couplings compete.", "A coupling's neighbours are the number of such pairs that an atom of its first site has, on average.", "With the same couplings, quantum spins S would have mean-field and Curie–Weiss temperatures (S + 1)/S times as large as these classical ones.", "For Cr, Mn, Fe and Ni, r²SCAN's couplings are about 1.2 to 2.2 times too strong (judging by Alaei et al., arXiv:2504.15764). Classical spins order too low, which partly hides that in the temperature.", "The remaining notes are on the crystal's structure and ground state.", "r²SCAN can choose the wrong magnetic order, or give one to a crystal that really has none."], "caution": "Some of these results are doubtful; see the notes after them.", "values": {"neel_temperature_K": null, "mean_field_temperature_K": null, "curie_weiss_temperature_K": -26, "model_keeps_the_order": false, "magnon_bandwidth_meV": null, "mean_spins_with_what_they_induce_μB": {"Mn": 2.0}, "chief_couplings": [{"pair": "Mn–Mn", "distance_Å": 5.46, "neighbours": 2, "spins": "opposed", "J_meV": -0.82}, {"pair": "Mn–Mn", "distance_Å": 5.57, "neighbours": 6, "spins": "parallel", "J_meV": -0.35}, {"pair": "Mn–Mn", "distance_Å": 7.8, "neighbours": 6, "spins": "opposed", "J_meV": -0.5}]}, "structure": {"cell": {"a": 5.569, "c": 10.917}, "sites": [["Mg", "12k", 0.407, 0, 0.1157], ["Mn", "2a", 0, 0, 0.25], ["N", "4d", "1/3", "2/3", 0], ["N", "6g", 0.6878, 0, 0.25]], "relaxed_in": "r²SCAN", "starting_structure": "a guess, made by putting other elements into another crystal's structure, and relaxing or resizing it with learned potentials"}, "ground_state": {"method": "r²SCAN", "program": "dft", "energy_above_hull_meV_per_atom": 100, "magnetic_order": "antiferromagnetic"}, "notes_on_the_results": {"notes": ["They are fitted to E = −Σ J e·e over pairs of unit vectors, so a positive J favours parallel spins. There are 3 couplings, out to 7.8 Å, which take in those of longer bonds. The fit has no separate term for one bond within that reach, at 7.80 Å, so its coupling is either missing or taken in by others. The fit misses the energies by 0.01 meV per spin, where those energies span 4.6 meV per spin.", "All of one atom's couplings add up to: Mn +2.54 meV. In such a sum each counts as positive where it favours this order. In the model, parallel spins lie 4.6 meV per spin above this order, with the structure held.", "Cooled in UppASD, the model ends in a spiral or canted state, 0.54 meV per spin below this order. That gain is 29.9% of the cooled state's energy. In that state the Mn–Mn pairs at 5.46 Å that are opposed in this order have a mean cosine of −0.06, and the Mn–Mn pairs at 5.57 Å that are parallel in this order have a mean cosine of −0.50.", "In a classical Monte Carlo (UppASD) the cooled state orders at 9.6 K, against 14 K in mean field. Since that state isn't the collinear order that was calculated, neither of its temperatures is given as a value.", "The remaining notes are on the crystal's structure and ground state.", "Without a U, the gap in r²SCAN of a compound with moments on an open d shell can be several times too narrow."]}, "run_times": {"this_property": ["r²SCAN single point, 2 runs (24 atoms, 48 k-points, spin-polarised): 12 to 21 s each on 4 vCPUs (AMD EPYC).", "r²SCAN single point, 8 runs (48 atoms, spin-polarised): from 9 s to 19 s (both of those: 16 k-points) on 16 vCPUs (AMD EPYC), summing to 1.7 min.", "UppASD, classical Heisenberg Monte Carlo temperature scan with the model's ground state (2 spins and 14 couplings per cell, supercells of some thousands of spins): 25 s on 16 vCPUs (Intel Xeon).", "Together these used 36 vCPU-minutes."]}}